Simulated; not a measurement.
{"formula": "Hf4Ir7Ga6", "space_group": "Im-3m", "property": "Mössbauer parameters", "of": {"nucleus": "193Ir"}, "method": {"name": "r²SCAN", "program": "dft", "known_error": "These runs use's own PAW data, which differ from the ground state's."}, "notes": ["Spin–orbit coupling is left out, which can move the gradients at and beside Hf and Ir. In our tests it moved some heavy elements' by next to nothing, and Bi's in Bi₂Se₃ by over half."], "structure": {"cell": {"a": 8.147}, "sites": [["Hf", "8c", 0.25, 0.25, 0.25], ["Ir", "2a", 0, 0, 0], ["Ir", "12d", 0.25, 0, 0.5], ["Ga", "12e", 0.3068, 0, 0]], "relaxed_in": "r²SCAN", "starting_structure": "a calculated one from the Alexandria database"}, "values": {"sites": {"Ir1": {"isomer_shift_mm_per_s": -0.43, "quadrupole_splitting_mm_per_s": 0}, "Ir2": {"isomer_shift_mm_per_s": 0.19, "quadrupole_splitting_mm_per_s": 1.34, "Vzz_1e21_V_per_m2": 8.69, "asymmetry": 0, "Vzz_axis": "along ⟨100⟩"}}, "mean_isomer_shift_mm_per_s": 0.1}, "ground_state": {"method": "r²SCAN", "program": "dft", "energy_above_hull_meV_per_atom": 48, "magnetic_order": "none"}, "notes_on_the_results": {"notes": ["The parameters are for atoms at rest. Velocities are for the γ ray of 73 keV. The splitting has the sign of eQVzz, for the ground level's tabulated quadrupole moment Q of +751 mb (Stone, IAEA, INDC(NDS)-0833, 2021). A site's number counts its element's sites in the structure's order.", "By Löwdin's projections in the DFT code, Ir1's d orbitals hold 8.07 electrons; Ir2's d orbitals hold 7.98 electrons, and dxy + dx²−y² − (dxz + dyz)/2 − dz² is +0.13, with z along the axis of Vzz. These counts move charge from anions to cations, so they compare only between sites with like neighbours, and to about 0.03 electron. A positive imbalance makes Vzz more positive, but uneven p orbitals, which aren't counted, often outweigh it.", "The isomer shift is against Ir metal, from the density at the nucleus by a straight line that is fitted to the measured shifts of 7 sites. So few sites make the known error itself unsure, and five of them are complex ions, which we calculated in salts of our own choice."]}, "run_times": {"this_property": ["r²SCAN single point with electric field gradients (17 atoms, 9×9×9 k-mesh): 51 s on 4 vCPUs (Intel Xeon).", "r²SCAN single point with electric field gradients on a coarser k-mesh as a check (17 atoms, 7×7×7 k-mesh): 48 s on 4 vCPUs (Intel Xeon).", "r²SCAN single point (17 atoms, 7×7×7 k-mesh): 53 s on 4 vCPUs (Intel Xeon).", "Together these used 10 vCPU-minutes."]}}